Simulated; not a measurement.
{"formula": "Eu2ZnGe2OS6", "space_group": "P-42_1m", "property": "relaxed structure and ground state", "method": {"name": "LDA", "program": "dft", "in_general": "The crystal is relaxed with density functional theory in a plane-wave PAW code, using LDA, the local density approximation, with spin. DFT starts from a learned potential's guess (PET-MAD or PET-OMat) where that lies near the starting structure, and from the starting structure too where the guess goes far. A few collinear magnetic orders are tried wherever a moment survives, and the relaxation keeps the starting symmetry unless such an order lowers it. All this is at 0 K, for perfectly ordered crystals, without zero-point energy, spin–orbit coupling, a Hubbard U or long-range dispersion forces.", "caveats": ["The ground state's runs didn't search the filling of the open d or f shell, so a state of lower energy, perhaps with a gap, may have been missed.", "Its PAW files were made for PBE, and in tests two programs' LDA formation energies typically differed by 0.01 eV per atom, and by 0.02 in oxides."]}, "caution": "Some of these results are doubtful; see the notes after them.", "values": {"volume_Å3_per_atom": 20.81, "density_g_per_cm3": 4.81, "formation_energy_eV_per_atom": -1.325, "band_gap_eV": 0.0, "magnetic_order": "antiferromagnetic", "net_spin_moment_μB_per_formula_unit": 0.0, "largest_atomic_spin_moment_μB": 6.64}, "structure": {"cell": {"a": 9.154, "c": 5.961}, "sites": [["Eu", "4e", 0.8453, 0.6547, -0.0016], ["Ge", "4e", 0.8701, 0.3701, 0.5824], ["Zn", "2b", 0.5, 0.5, 0.5], ["S", "8f", 0.6692, 0.4362, 0.761], ["S", "4e", 0.8649, 0.3649, 0.2194], ["O", "2c", 0, 0.5, 0.7128]], "relaxed_in": "LDA", "starting_structure": "a measured one from the Crystallography Open Database", "before_relaxation": {"space_group": "P-42_1m", "cell": {"a": 9.384, "c": 6.151}, "sites": [["Eu", "4e", 0.8422, 0.6578, 0.002], ["Ge", "4e", 0.8729, 0.3729, 0.5793], ["Zn", "2b", 0.5, 0.5, 0.5], ["S", "8f", 0.6759, 0.4372, 0.7482], ["S", "4e", 0.8651, 0.3651, 0.2311], ["O", "2c", 0, 0.5, 0.6976]]}}, "measured": ["The calculation began from the structure of COD 7249574 (Wang et al., CrystEngComm, 2024, doi:10.1039/D4CE01051E)."], "notes_on_the_results": {"notes": ["Relaxed Eu₂ZnGe₂OS₆: space group P-42_1m, 24 atoms in the primitive cell, 20.81 Å³ per atom, 4.81 g/cm³", "Neighbours: Eu has 1 O at 2.63 Å and 7 S at 2.93 to 3.02 Å. Ge has 1 O at 1.85 Å and 3 S (1 at 2.17 and 2 at 2.21 Å) [GeOS₃ tetrahedron, angles 99 to 118°]. Zn has 4 S at 2.27 Å [ZnS₄ tetrahedron, angles 94 to 118°]. S1 has 1 Ge at 2.21 Å, 1 Zn at 2.27 Å (Ge–S–Zn 108°) and 2 Eu at 2.93 and 2.95 Å. S2 has 1 Ge at 2.17 Å and 3 Eu (2 at 2.97 and 1 at 3.02 Å). O has 2 Ge at 1.85 Å (130° apart) and 2 Eu at 2.63 Å. The shortest Ge–Ge distance is 3.36 Å, Eu–Ge 3.60 Å and Ge–Zn 3.62 Å.", "Formation energy: −1.325 eV per atom, from bcc Eu (space group Im-3m, antiferromagnetic in LDA), hcp Zn (space group P6_3/mmc), Ge (space group Fd-3m), O₂ molecules and orthorhombic S₈ (space group Fddd).", "Magnetism: undecided, since the lowest states are too close to rank with confidence. One has a net moment of 7.0 μB per formula unit, and the results here are for another, which is antiferromagnetic, with no net moment. Spins are parallel out to 4.90 Å, and opposed in all of the Eu–Eu pairs at 5.96 Å and in none at 6.93 Å. The spins form alternating (001) layers, 6.0 Å apart. The moments within atomic spheres, whose radii are about 0.4 of each atom's shortest bond and so grow with it, are Eu ±6.64 μB.", "This is the lowest state found from 11 collinear starts. On the structure relaxed from parallel spins, rougher runs with fewer k-points give the states these energies in meV per Eu, by the share of Eu–Eu pairs that are opposed: this order (none at 4.01 Å, none at 4.90 Å, all at 5.96 Å and none at 6.93 Å), −4.8; all at 4.01 Å, half at 4.90 Å, all at 5.96 Å and all at 6.93 Å, −4.6; all at 4.01 Å, half at 4.90 Å, all at 5.96 Å and none at 6.93 Å, −4.4; none at 4.01 Å, half at 4.90 Å, all at 5.96 Å and all at 6.93 Å, −4.4; parallel, 0. With the full k-points, and relaxed only where that promised a gain, this state lies 5.0 meV per Eu below parallel spins. Relaxing this order promised next to no gain, so its structure is the one to which the parallel start relaxed. The list leaves out further states, from −4.1 up.", "Band gap (LDA): none, or under 0.05 eV, as the valence and conduction bands touch or nearly do. They are at most 0.03 eV apart, and the search goes no further. The density of states at the Fermi level, averaged over about 0.1 eV, is 0.15 per eV per atom. But LDA puts europium's filled 4f states too high, which often closes a gap. The electrons here nearly fill whole bands, so the real crystal may well be a semiconductor."], "on_the_method": {"caveats": ["The density of states at the Fermi level, averaged over about 0.1 eV, is 0.15 per eV per atom. But LDA puts europium's filled 4f states too high, which often closes a gap."]}}, "run_times": {"this_calculation": ["The learned potential PET-OMat, first guess at the structure, which DFT may not use (24 atoms): 8 s on 4 vCPUs (Intel Xeon).", "LDA single point, 3 runs (24 atoms, spin-polarised): from 37 s (16 k-points) to 58 s (72 k-points, light settings) on 4 vCPUs (Intel Xeon), summing to 2.5 min.", "LDA single point, 14 runs (spin-polarised): from 21 s (24 atoms, 72 k-points, light settings) to 79 s (48 atoms, 96 k-points) on 16 vCPUs, summing to 8.5 min.", "LDA relaxation (24 atoms, 72 k-points, spin-polarised, 7 steps): 41 s on 16 vCPUs (AMD EPYC).", "LDA single point with band energies (48 atoms, 96 k-points, bands at 47 k-points, spin-polarised): 3.0 min on 16 vCPUs (AMD EPYC).", "Together these used 3.4 vCPU-hours."]}}